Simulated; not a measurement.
{"formula": "Sr4RhNbO8", "space_group": "Cmmm", "property": "quasiparticle band gap", "method": {"name": "G₀W₀ from r²SCAN with the DFT code's correction for the incomplete basis, without phonons or spin–orbit coupling, but for the values that name the coupling", "program": "The DFT code, with the basis correction from", "known_error": "In our tests on 13 compounds of Ru, Pd, Os, Ir or Pt, G₀W₀ from r²SCAN with the basis correction and the self-energy's diagonal alone missed 8 measured band gaps by 0.1 eV on average (by 13% in the median) and by 0.3 at worst, and was too wide in 5 and too narrow in 3. It lay from 0.12 eV below to 0.54 eV above the 5 measured optical gaps, which excitons can lower, and differed from them by 10% in the median. Spin–orbit coupling was included in those tests. No compound of Rh was in those tests. No compound in those tests contains O, or has a measured gap over 2 eV, so the error may be larger here."}, "notes": ["For the gap with spin–orbit coupling, each band edge is moved as the coupling moves it in r²SCAN.", "Excitons absorb light below this gap: by some tens of meV in a covalent semiconductor, by up to several tenths of an eV in an oxide, and by 1 to 4 eV where molecular ions or separate groups, such as NO₂⁻ or VO₄³⁻, hold them.", "Coordinates of k are in the reciprocal axes of the conventional cell."], "values": {"band_gap_eV": 3.07, "gap_type": "indirect", "valence_top_at": "zone-boundary point k = (0.5, 0.5, 0.5)", "conduction_bottom_at": "zone-boundary point k = (0, 1, 0)", "least_direct_gap_eV": 3.2, "least_direct_gap_at": "zone-boundary point k = (0, 1, 0)", "numerical_error_eV": 0.25, "quasiparticle_weight_at_valence_top": 0.74, "quasiparticle_weight_at_conduction_bottom": 0.76, "gap_between_the_same_states_in_r²SCAN_eV": 1.74, "gap_between_the_same_states_with_bare_exchange_eV": 12.7, "band_gap_with_spin_orbit_eV": 3.06, "least_direct_gap_with_spin_orbit_eV": 3.18}, "structure": {"cell": {"a": 5.567, "b": 12.711, "c": 5.559}, "sites": [["Sr", "4i", 0, 0.3524, 0], ["Sr", "4j", 0, 0.1453, 0.5], ["Rh", "2a", 0, 0, 0], ["Nb", "2c", 0.5, 0, 0.5], ["O", "4i", 0, 0.1641, 0], ["O", "4j", 0, 0.3395, 0.5], ["O", "8o", 0.2527, 0, 0.2535]], "relaxed_in": "r²SCAN", "starting_structure": "a guess, made by putting other elements into another crystal's structure, and relaxing or resizing it with learned potentials"}, "ground_state": {"method": "r²SCAN", "program": "dft", "energy_above_hull_meV_per_atom": 0, "band_gap_eV": 1.74, "magnetic_order": "none"}, "notes_on_the_results": {"notes": ["On 96 k-points, with the screening and the empty bands cut off at 100 eV, G₀W₀'s gap is an unconverged 3.03 eV between the final edge states. Extrapolating the mesh, from 48 and 96 points, changes that by −0.01 eV. The DFT code's own correction for the incomplete basis, taken from two further runs on that finer mesh, one without it and one with it and with the program's own choice of bands and screening cutoff, changes it by +0.05 eV. The numerical error is about ±0.25 eV, mostly from the basis. The basis's share of that error isn't measured for this crystal, but is taken as 40% of the correction, and at least 0.25 eV.", "The compact d levels of Rh converge very slowly with the basis in GW, so where they form a band edge, the gap rests on the DFT code's correction for that basis, and may be off by a few tenths of an eV. Its accuracy isn't established for Rh, where the error may be larger.", "Spin–orbit coupling changes r²SCAN's gap by under 0.02 eV.", "As is usual, this G₀W₀ takes only the self-energy's diagonal, and linearises the quasiparticle equation. The weights Z are from the runs without the basis correction.", "The DFT code gives the quasiparticle levels and their correction for the basis, and our own scripts extrapolate them in k-points and interpolate them onto a denser mesh of k-points."]}, "run_times": {"this_property": ["G₀W₀@r²SCAN quasiparticle energies with their ground state (14 atoms, 3×3×3 k-mesh, 506 bands, 100 eV screening cutoff): 13 s on 4 vCPUs (AMD EPYC).", "G₀W₀@r²SCAN quasiparticle energies with their ground state, 2 runs (14 atoms, 506 bands, 100 eV screening cutoff): 18 s (48 k-points) and 33 s (96 k-points) on 16 vCPUs (AMD EPYC).", "r²SCAN single point with band energies, 2 runs (14 atoms, 48 k-points): 9 s (bands at 18 k-points) and 14 s (bands at 14 k-points) on 4 vCPUs.", "G₀W₀@r²SCAN quasiparticle energies without the basis correction, with their ground state (14 atoms, 96 k-points, 506 bands, 100 eV screening cutoff): 6.0 min on 4 vCPUs (Intel Xeon).", "G₀W₀@r²SCAN quasiparticle energies with the basis correction, with their ground state (14 atoms, 96 k-points, 326 bands, 100 eV screening cutoff): 4.3 min on 4 vCPUs (Intel Xeon).", "r²SCAN+SOC single point with band energies (14 atoms, 48 k-points, with a search for the band edges over many further k-points): 15 s on 16 vCPUs (AMD EPYC).", "Together these used 62 vCPU-minutes."]}}